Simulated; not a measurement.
{"formula": "Sn(SO3)2", "space_group": "P2_1/c", "property": "point defect", "of": {"defect": "N on O's site", "site": ["O", "4e", 0.3693, 0.6511, 0.581]}, "method": {"name": "HSE06 supercell at one k-point, with the atoms held where r²SCAN left them after a search in PBEsol, and corrected for its size", "program": "VASP 6.6.1, with our DFT code for the band gap and the permittivities, and pydefect 0.10.1 for the correction", "known_error": "Only two deep acceptors' levels were checked, which were 0.06 and 0.13 eV deeper than measured; it binds localised holes less deeply than our study in r²SCAN, by up to 2 eV in the widest gaps."}, "notes": ["VASP then ran HSE06 on four of the defect's structures and on the perfect cell, with the atoms held. Those are the states that were stable in r²SCAN or might become so, and the hybrid hasn't tested any other charge. The valence-band top is the perfect cell's highest level, moved by r²SCAN's step from its k-point to the true top, and the gap of 4.4 eV is HSE06's by our DFT code. These values leave out spin–orbit coupling, which hardly changes the ground state's gap.", "Only the nearest neighbours are listed, so longer bonds may be left out.", "The remaining notes are on the crystal's structure and ground state.", "The gap in r²SCAN is typically 20 to 30% too narrow, by our tests."], "caution": "Some of these results are doubtful; see the notes after them.", "values": {"host_band_gap_eV": 4.38, "stable_charges": [1, 0, -1], "transition_levels": [{"charges": "+1/0", "above_valence_band_eV": 1.4, "below_conduction_band_eV": 2.98}, {"charges": "0/-1", "above_valence_band_eV": 2.09, "below_conduction_band_eV": 2.29}]}, "structure": {"cell": {"a": 4.734, "b": 8.421, "c": 7.083, "beta": 114}, "sites": [["Sn", "2a", 0, 0, 0], ["S", "4e", 0.3432, 0.1589, 0.7092], ["O", "4e", 0.0859, 0.0769, 0.7522], ["O", "4e", 0.2746, 0.1619, 0.2107], ["O", "4e", 0.3693, 0.6511, 0.581]], "relaxed_in": "r²SCAN", "starting_structure": "a guess, made by putting other elements into another crystal's structure, and relaxing or resizing it with learned potentials"}, "ground_state": {"method": "r²SCAN", "program": "our DFT code", "energy_above_hull_meV_per_atom": 53, "magnetic_order": "none"}, "notes_on_the_results": {"notes": ["Charges from +1 to −1 were calculated, in a supercell of 72 atoms whose images lie 10.0 Å apart. There, at one mean-value k-point, away from Γ, VASP relaxed eleven defect structures with PBEsol, and then, with r²SCAN, the best at each charge that the defect held. A relaxation stops, often at its first step in the second functional, once it is predicted to gain under 4 meV more in the first or 8 meV in the second, and that gain is counted. One that runs out of steps may have up to 50 meV left. The size correction (after Kumagai and Oba) uses a static permittivity of 5.1 to 9.1 by axis. Of three sites it is on the one that is lowest at a charge of −1, by 0.09 and 0.11 eV in PBEsol. Its other charges were started only there, and on another site its levels may differ.", "As the Fermi level rises through the gap, the defect's charge goes from +1 to 0, then −1. (+1/0) lies 1.40 eV above the valence-band top and 2.98 eV below the conduction-band bottom. (0/−1) lies 2.09 eV above the valence-band top and 2.29 eV below the conduction-band bottom.", "Counting from the valence-band top, the study from r²SCAN's energies, in the same gap, has (+1/0) unsettled at 0.90 eV; (0/−1) at 2.52 eV. That study's energy at a charge of 0 isn't plain r²SCAN's, whose self-interaction tends to spread a carrier. The trapped hole's energy is taken from its orbital, as calculated in the same structure without that carrier.", "At a charge of −1, it has 1 S at 1.53 Å and 1 Sn at 2.00 Å, where O had 1 S at 1.56 Å and 1 Sn at 2.05 Å. At a charge of 0, with one unpaired electron and 67% of the atoms' spin on one N and one S, it has 1 S at 1.49 Å and 1 Sn at 2.05 Å, where O had 1 S at 1.56 Å and 1 Sn at 2.05 Å. At a charge of +1, it has 1 S at 1.43 Å and 1 Sn at 2.10 Å, where O had 1 S at 1.56 Å and 1 Sn at 2.05 Å, and lies 0.5 Å off the site.", "At a charge of +1, HSE06 leaves a force of 0.7 eV/Å, net of any in the perfect cell, on an atom, so that state might gain up to some tenths of an eV by relaxing. With self-interaction taken out, the study in r²SCAN traps a hole 2.52 eV from the valence-band top, at a charge of 0. Methods can differ by half an eV or more on such a carrier, even on one structure.", "In the study in r²SCAN, the last hole at a charge of +1 is bound hardly more deeply, if at all, than one that traps itself in the perfect crystal, which gains 1.05 eV with its self-interaction avoided. So it may belong or pass to the host, and that charge may not be stable. HSE06 often makes so wide a gap too narrow, by a few tenths of an eV or, in the widest, by over 2 eV, so levels may lie further from one edge or both than is given, and one just inside the true gap may be missed."]}, "run_times": {"this_property": ["Our DFT code, r²SCAN single point (18 atoms, 40 k-points): 17 s on 4 vCPUs (Intel Xeon).", "Our DFT code, HSE06 single point with band energies (18 atoms, 24 k-points, bands at 2 k-points): 40 s on 16 vCPUs (AMD EPYC).", "Our DFT code, r²SCAN single point with band energies (18 atoms, 72 k-points, bands at 4 k-points): 32 s on 4 vCPUs (Intel Xeon).", "Our DFT code, r²SCAN DFPT Γ-point phonons, permittivity and Born charges with their ground state (18 atoms, 40 k-points, further k-points of its own for the field's response): 29 s on 16 vCPUs (AMD EPYC).", "pydefect, finite-size charge corrections, 17 runs: 2 to 4 s each on 4 vCPUs (AMD EPYC), summing to 52 s.", "Its runs, timed or not, include those on the perfect crystal, and the semilocal search for the defect's structures."]}}